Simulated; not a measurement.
{"formula": "PbB2O3F2", "space_group": "P31m", "property": "Bader charges", "method": {"name": "r²SCAN, with Bader's analysis of the density", "program": "our DFT code", "known_error": "In our tests on over 100 crystals, our DFT code's and VASP's mean charges of an element differed by 0.01 e in the median, and by about 0.3 e at most, in perchlorates, where our DFT code's match a calculation with all the electrons."}, "notes": ["A Bader charge is not an oxidation state: in a salt it's usually smaller, and in an alloy it also counts how the atoms share the space.", "Our own script averages the atoms' charges, and gives any maximum of the density on a bond between two like atoms of a non-metal or metalloid to those atoms.", "The values leave out spin–orbit coupling.", "The remaining notes are on the crystal's structure and ground state.", "The gap in r²SCAN is typically 20 to 30% too narrow, by our tests.", "With spin–orbit coupling a gap in r²SCAN is usually too narrow, so it needn't be nearer the real one than the gap without."], "structure": {"cell": {"a": 4.527, "c": 4.716}, "sites": [["Pb", "1a", 0, 0, 0], ["B", "2b", "1/3", "2/3", 0.4364], ["O", "3c", 0.3998, 0, 0.3381], ["F", "2b", "1/3", "2/3", 0.7451]], "relaxed_in": "r²SCAN", "starting_structure": "a calculated one from the Open Quantum Materials Database"}, "values": {"mean_charges_e": {"Pb": 1.57, "B": 2.46, "O": -1.59, "F": -0.86}, "mean_basin_volumes_Å3": {"Pb": 20.6, "B": 1.1, "O": 12.4, "F": 11.8}}, "ground_state": {"method": "r²SCAN", "program": "our DFT code", "energy_above_hull_meV_per_atom": 0, "magnetic_order": "none"}, "run_times": {"this_property": ["Our DFT code, r²SCAN single point with Bader charges (8 atoms, 8×8×8 k-mesh): 9 s on 4 vCPUs (AMD EPYC)."]}}